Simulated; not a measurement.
{"formula": "Ti4CN", "space_group": "P2_1/c", "property": "phonon-limited electrical resistivity", "method": {"name": "Harmonic phonons and their coupling to the electrons by linear response in r²SCAN, without spin–orbit coupling, and then the Boltzmann equation, whose result our own script scales to the converged plasma energy", "program": "dft", "known_error": "In our tests it gave 0.35 to 1.6 times the measured resistivities of 37 compounds, and typically 0.85 times."}, "notes": ["The mesh of phonons stands for a supercell 12 Å wide. The electrons' smearing of 0.4 eV, with which the phonons were calculated, can hide a weak charge-density wave. For the sums over the Fermi surface, the phonons and their coupling were interpolated onto a much denser mesh.", "The resistivity that is given without an axis is the inverse of the conductivity's mean over directions, the mean free path is a mean too, and the plasma energy a root mean square.", "The wire is a square one along the best of three directions at right angles, whose walls scatter every electron diffusely. Wires in other directions may differ: in our two tests on cubic metals, they gave up to 7% more in NiAl, and about twice as much in ReO₃.", "In our tests on 20 superconductors, λ in r²SCAN was typically 1.5 times the value inferred from experiment."], "caution": "Some of these results are doubtful; see the notes after them.", "structure": {"cell": {"a": 5.85, "b": 4.971, "c": 5.851, "beta": 116.53}, "sites": [["Ti", "4e", 0.1537, 0.2013, 0.3551], ["Ti", "4e", 0.3562, 0.7019, 0.6529], ["C", "2a", 0, 0, 0], ["N", "2d", 0.5, 0, 0.5]], "relaxed_in": "r²SCAN", "starting_structure": "a calculated one from the Alexandria database"}, "values": {"resistivity_300K_microohm_cm": 30, "principal_resistivity_300K_microohm_cm": [25, 31, 34], "directions_of_principal_resistivity": ["at 54° to a", "along b", "at 27° to c"], "resistivity_rise_300K_percent_per_K": 0.44, "resistivity_77K_microohm_cm": 2.1, "resistivity_of_8nm_wire_along_best_of_three_axes_300K_microohm_cm": 45, "current_weighted_mean_free_path_300K_nm": 5.0, "drude_lifetime_300K_fs": 13, "electronic_thermal_conductivity_by_wiedemann_franz_300K_W_per_m_K": 25, "plasma_energy_eV": 3.5, "principal_plasma_energy_eV": [3.3, 3.5, 3.7], "directions_of_principal_plasma_energy": ["at 28° to c", "along b", "at 54° to a"], "root_mean_square_fermi_speed_1e6_m_per_s": 0.33, "states_of_both_spins_at_fermi_level_per_eV_per_atom": 0.53, "electron_phonon_coupling_lambda": 0.35, "transport_electron_phonon_coupling": 0.36, "phonon_energy_below_which_half_of_the_transport_coupling_lies_meV": 31, "phonon_energy_below_which_half_of_the_resistivity_at_77K_lies_meV": 26}, "ground_state": {"method": "r²SCAN", "program": "dft", "energy_above_hull_meV_per_atom": 0, "magnetic_order": "none"}, "notes_on_the_results": {"notes": ["In μΩ cm, the resistivity is 1207 times the transport coupling, λ_tr, over the square of the plasma energy in eV, times 0.84 for how fully 300 K excites the phonons, and times 0.99 for the rest: the current favours the states that scatter least, and the bands change within kT of the Fermi level. The rise with temperature and the value at 77 K are by Ziman's formula, which at 77 K lay 10 to 80% above the full Boltzmann equation in our tests.", "The mean free path isn't scaled to the converged plasma energy, and its convergence with the mesh for the Fermi surface wasn't checked. With an eighth of the points on the mesh for the Fermi surface, the resistivity comes out within 1%, and the wire's differs by 1%. The full mesh's density of states is within 3% of the converged one. The phonons' own mesh wasn't refined. At q = (0, 0, 0.5), q = (0, 0.5, 0.5), q = (0.5, 0, −0.5) and q = (0.5, 0.5, −0.5) in the reciprocal axes of the cell that is given, where a distortion would double the primitive cell, the phonons are merely interpolated, so an instability there could be missed."]}, "run_times": {"this_property": ["r²SCAN single point, 2 runs (12 atoms): 7 s (64 k-points) and 39 s (576 k-points) on 4 vCPUs (Intel Xeon).", "r²SCAN relaxation (12 atoms, 240 k-points, 3 steps): 11 s on 16 vCPUs (AMD EPYC).", "r²SCAN DFPT electron–phonon coupling with its ground state, Boltzmann resistivity and Eliashberg equations (12 atoms, 216 k-points, 8-point q-mesh, 4,096-point fine k- and q-mesh): 76 min on 60 vCPUs (Intel Xeon).", "Together these used 76 vCPU-hours."]}}